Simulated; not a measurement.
{"formula": "HfS3", "space_group": "P2_1/m", "property": "point defect", "of": {"defect": "Cl on S's site", "site": ["S", "2e", 0.7377, 0.25, 0.4466]}, "method": {"name": "r²SCAN+rVV10 supercell at one k-point, searched from several starting structures in PBEsol, corrected for its size, and set against HSE06's band edges", "program": "VASP 6.6.1, with our DFT code for the band edges and the permittivity, and pydefect 0.10.1 for the correction", "known_error": "Twenty donors' levels were 0.15 eV from measured ones on average, but the seven deeper than 0.1 eV were 0.4 off and the worst 1.4; formation energies were 0.5 eV off for Schottky and Frenkel pairs, nearly all in halides, and a like calculation of neutral oxygen vacancies was 0.8 eV off."}, "notes": ["A DX centre isn't ruled out, since the search has missed that deep state of charge −1 in other such donors. Only the nearest neighbours are listed, so longer bonds may be left out.", "The remaining notes are on the crystal's structure and ground state.", "The gap in r²SCAN+rVV10 is typically 20 to 30% too narrow, by our tests."], "structure": {"cell": {"a": 5.104, "b": 3.596, "c": 8.987, "beta": 97.43}, "sites": [["Hf", "2e", 0.2149, 0.25, 0.3453], ["S", "2e", 0.0302, 0.25, 0.8277], ["S", "2e", 0.6233, 0.25, 0.8301], ["S", "2e", 0.7377, 0.25, 0.4466]], "relaxed_in": "r²SCAN+rVV10", "starting_structure": "a calculated one from the Materials Project"}, "values": {"host_band_gap_eV": 1.97, "stable_charges": [1, 0], "further_charges_may_be_stable": true, "transition_levels": [{"charges": "+1/0", "above_valence_band_eV": 1.87, "below_conduction_band_eV": 0.1, "kind": "shallow donor"}], "formation_energy_with_fermi_level_at_valence_band_top_eV": {"+1": -0.24, "0": 1.63}, "formation_energy_with_fermi_level_in_mid_gap_eV": 0.74, "growth_for_these_energies": {"favours_the_defect": "most", "chemical_potentials_from_elements_at_0_K_eV": {"Cl": -1.43, "S": -0.15}, "in_equilibrium_with": ["solid HfS₂ from the Materials Project", "solid HfCl₄ from the Materials Project"]}}, "ground_state": {"method": "r²SCAN+rVV10", "program": "our DFT code", "energy_above_hull_meV_per_atom": 0, "magnetic_order": "none"}, "notes_on_the_results": {"notes": ["Charges from +1 to −1 were calculated, in a supercell of 48 atoms whose images lie 9.7 Å apart. There, at one k-point, VASP relaxed ten defect structures with PBEsol, and then, with r²SCAN+rVV10, the best at each charge that the defect held. A relaxation stops, often at its first step in the second functional, once it is predicted to gain under 4 meV more in the first or 8 meV in the second, and that gain is counted. One that runs out of steps may have up to 50 meV left. The size correction (after Kumagai and Oba) uses a static permittivity of 5.8 to 14.6 by axis. Of three sites it is on the one that is lowest at a charge of +1, by 0.91 and 0.93 eV in PBEsol. Its other charges were started only there, and on another site its levels may differ.", "Aligned by the mean electrostatic potential, HSE06's valence-band top lies 0.34 eV below r²SCAN+rVV10's, and its conduction-band bottom 0.20 eV above r²SCAN+rVV10's, whose gap is 1.43 eV with the supercell's settings. These values leave out spin–orbit coupling, which hardly changes the ground state's gap. Unless it is said below, a deep level stays put while those edges move, so its depth changes by that edge's shift.", "The level (+1/0) is shallow: no deeper state of its electron was found by a search that began in PBEsol, and a hydrogen-like model with a calculated band mass of 0.67 free-electron masses binds it by roughly 0.1 eV.", "At a charge of +1, it has 4 Hf at 2.66 to 2.79 Å and 1 S at 3.25 Å, where S had 4 Hf at 2.58 to 2.71 Å and 1 S at 3.26 Å.", "Cl₂ is taken as no richer than at 1000 K and 1 bar, and all else is at 0 K. With the Fermi level less than 0.24 eV above the valence-band top its energy is below zero, so it would form until it had pushed the Fermi level back."]}, "run_times": {"this_property": ["Our DFT code, r²SCAN single point, 2 runs (8 atoms): 3 s (60 k-points) and 7 s (252 k-points) on 4 vCPUs (AMD EPYC).", "Our DFT code, r²SCAN single point with band energies, 4 runs (8 atoms): from 4 s (60 k-points, bands at 11 k-points) to 10 s (120 k-points, bands at 4 k-points) on 4 vCPUs, summing to 27 s.", "Our DFT code, HSE06 single point with band energies (8 atoms, 96 k-points, bands at 4 k-points): 96 s on 16 vCPUs (Intel Xeon).", "Our DFT code, r²SCAN DFPT Γ-point phonons, permittivity and Born charges with their ground state (8 atoms, 96 k-points, 640-point k-mesh for the field's response in a reduced basis): 3.9 min on 16 vCPUs (AMD EPYC).", "pydefect, finite-size charge corrections, 9 runs: 2 s each on 4 vCPUs (Intel Xeon), summing to 18 s.", "Its runs, timed or not, include those on the perfect crystal, and any on an element, but not those behind its hull of competing phases."]}}